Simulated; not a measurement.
{"subject": "Segregation of Ti to the coincidence interface of Cu(111) with Ta-terminated trigonal Ta2N(0001)", "series": ["Guests at the coincidence interface of Cu(111) with Ta-terminated trigonal Ta2N(0001), in which the guest changes", "Ti at the interfaces of Cu (fcc), in which the other material or the faces that meet changes"], "method": "Plane-wave PAW r²SCAN, at a cutoff of 510 eV, with no spin–orbit coupling, zero-point energy or entropy. The periodic cell has 145 sites and one guest for every 0.72 nm² of the interface, 9.1 Å from its images. Its size is fixed, and its second interface, whose atoms are held, is 14.7 Å away across the Cu. The learned potential PET-MAD proposed forms at the interface from 25 starts. r²SCAN relaxed 7 of those forms, mostly the likeliest to be lowest. The perfect crystal, in a cell of 108 sites, was searched likewise. The starts had the guest both on sites and in holes, and an atom that it replaces goes to the perfect crystal. A guest beside a vacancy wasn't tried, and a large one may lie lower there. Nor was it tried on the sites of the Ta2N or inside that, where it may lie lower. Relaxations ran to 0.015 eV/Å, looser than the program's default, on 6 k-points with a Gaussian smearing of 0.25 eV. Each energy is a single point on 34 k-points, at a smearing of 0.15 eV, with a search for lower electronic states, extrapolated to no smearing. In those the program solves a few k-points and interpolates to the rest, which isn't its default, and the search's trials take a coarser mesh. The other cells' meshes are about as dense. The other methods are such single points on r²SCAN's lowest structures, scaled to their own volume of Cu: PBEsol (480 eV, lengths × 0.9964) and RPBE (480 eV, lengths × 1.0269). Neighbours are an element's atoms up to 1.25 times as far as its nearest. A segregation energy is a form's energy less that of the guest's lowest form in the perfect crystal, so a negative one means that the interface binds it. Whether the guest would dissolve or precipitate isn't tested.", "known_errors": "In our tests on 6 cases at interfaces, twice the area moved the lowest segregation energy by 0.04 eV on average (8% of the mean size, and at most 0.11 eV), and the change in the work of separation by 0.07 eV on average (8% of the mean size, and at most 0.18 eV). Harder searches on other potentials found a form over 0.05 eV lower, in the bulk or at the interface, in none of 20 random cases, and on the faces in 4 of 20. None of those tests had a compound wire or SiO2. ", "lab_check": "Too few measurements could be compared to pass or fail our segregation energies at interfaces. Against the only one, a loosely measured enthalpy at Al's interface with Al₂O₃, r²SCAN bound the guest too weakly, by 57% of the measured size.", "clean_interface": {"method": "r²SCAN", "surface_cells_of_wire_and_partner": [13, 9], "angle_between_their_shortest_lattice_vectors_deg": 13.9, "wire_strain_percent": 0, "partner_principal_strains_percent": [-1.2, -1.2], "wire_thickness_A": 14.7, "partner_thickness_A": 9.8, "wire_atoms_in_a_full_layer": 13, "wire_atoms_added_at_the_interface": 0, "wires_outer_layers": [{"atoms": 13, "spacing_from_the_partners_first_layer_A": 2.23}], "pairs_across_the_interface": {"Cu-N": {"shortest_A": 3.5}, "Cu-Ta": {"shortest_A": 2.48, "within_3.62_A": {"pairs_per_nm2": 51.4, "mean_A": 2.85}}}, "work_of_separation_J_m2": 3.96, "work_of_parting_one_layer_within_the_wire_J_m2": 2.92, "found_by": "learned potentials' searches over translations and the number of the wire's atoms, with the lowest forms relaxed in r²SCAN. The orientation and termination were chosen, and the interface was kept sharp."}, "in_the_perfect_crystal": [{"form": "in place of Cu", "r²SCAN": {"site_without_the_guest": {"neighbours": "12 Cu at a mean 2.53 Å", "Voronoi_volume_A3": 11.4}, "guest_to_neighbours_A": {"Cu": [2.57, 2.57, 2.57, 2.57, 2.57, 2.57, 2.57, 2.57, 2.57, 2.57, 2.57, 2.57]}, "guest_Voronoi_volume_A3": 12.0, "largest_move_of_the_host_A": 0.04, "guest_Bader_charge_e": 1.39, "guest_Hirshfeld_moment_muB": 0.0}, "PBEsol": {"guest_Hirshfeld_moment_muB": 0.0}, "RPBE": {"guest_Hirshfeld_moment_muB": 0.0}}], "at_the_interface": [{"form": "in place of Cu, 1.1 Å from the plane (the roomiest site)", "such_places_per_nm2": 4.17, "r²SCAN": {"site_without_the_guest": {"neighbours": "9 Cu at a mean 2.56 Å and 2 Ta at a mean 2.74 Å", "Voronoi_volume_A3": 12.6}, "guest_to_neighbours_A": {"Cu": [2.49, 2.5, 2.52, 2.54, 2.55, 2.56, 2.57, 2.72, 2.9], "Ta": [2.66, 2.98, 3.23]}, "guest_Voronoi_volume_A3": 13.3, "largest_move_of_the_host_A": 0.15, "guest_Bader_charge_e": 1.26, "guest_Hirshfeld_moment_muB": 0.0, "segregation_energy_eV": -0.4}, "PBEsol": {"guest_Hirshfeld_moment_muB": 0.0}, "RPBE": {"guest_Hirshfeld_moment_muB": 0.0}}, {"form": "in place of Cu, 1.1 Å from the plane", "such_places_per_nm2": 4.17, "r²SCAN": {"site_without_the_guest": {"neighbours": "8 Cu at a mean 2.52 Å and 3 Ta at a mean 2.82 Å", "Voronoi_volume_A3": 12.5}, "guest_to_neighbours_A": {"Cu": [2.44, 2.51, 2.55, 2.57, 2.59, 2.6, 2.6, 2.65, 2.87], "Ta": [2.77, 2.84, 3.09]}, "guest_Voronoi_volume_A3": 13.3, "largest_move_of_the_host_A": 0.16, "guest_Bader_charge_e": 1.26, "guest_Hirshfeld_moment_muB": 0.0, "segregation_energy_eV": -0.35}}, {"form": "in place of Cu, 1.1 Å from the plane", "such_places_per_nm2": 4.17, "r²SCAN": {"site_without_the_guest": {"neighbours": "9 Cu at a mean 2.57 Å and 2 Ta at a mean 2.71 Å", "Voronoi_volume_A3": 12.6}, "guest_to_neighbours_A": {"Cu": [2.48, 2.51, 2.51, 2.53, 2.55, 2.57, 2.64, 2.72, 2.82], "Ta": [2.63, 3.0]}, "guest_Voronoi_volume_A3": 13.3, "largest_move_of_the_host_A": 0.16, "guest_Bader_charge_e": 1.25, "guest_Hirshfeld_moment_muB": 0.0, "segregation_energy_eV": -0.29}}, {"form": "in place of Cu, 3.1 Å from the plane", "such_places_per_nm2": 1.39, "r²SCAN": {"site_without_the_guest": {"neighbours": "12 Cu at a mean 2.55 Å", "Voronoi_volume_A3": 11.8}, "guest_to_neighbours_A": {"Cu": [2.57, 2.57, 2.57, 2.59, 2.59, 2.59, 2.6, 2.6, 2.6, 2.61, 2.61, 2.61]}, "guest_Voronoi_volume_A3": 12.3, "largest_move_of_the_host_A": 0.06, "guest_Bader_charge_e": 1.39, "guest_Hirshfeld_moment_muB": 0.0, "segregation_energy_eV": -0.24}}, {"form": "in place of Cu, 3.2 Å from the plane", "such_places_per_nm2": 4.17, "r²SCAN": {"site_without_the_guest": {"neighbours": "12 Cu at a mean 2.53 Å", "Voronoi_volume_A3": 11.4}, "guest_to_neighbours_A": {"Cu": [2.51, 2.53, 2.53, 2.55, 2.55, 2.56, 2.58, 2.59, 2.6, 2.6, 2.61, 2.66]}, "guest_Voronoi_volume_A3": 12.0, "largest_move_of_the_host_A": 0.08, "guest_Bader_charge_e": 1.37, "guest_Hirshfeld_moment_muB": 0.0, "segregation_energy_eV": -0.21}}, {"form": "in place of Cu, 3.1 Å from the plane", "such_places_per_nm2": 4.17, "r²SCAN": {"site_without_the_guest": {"neighbours": "12 Cu at a mean 2.55 Å", "Voronoi_volume_A3": 11.7}, "guest_to_neighbours_A": {"Cu": [2.51, 2.54, 2.56, 2.56, 2.56, 2.59, 2.6, 2.62, 2.62, 2.62, 2.62, 2.71]}, "guest_Voronoi_volume_A3": 12.3, "largest_move_of_the_host_A": 0.07, "guest_Bader_charge_e": 1.38, "guest_Hirshfeld_moment_muB": 0.0, "segregation_energy_eV": -0.16}}, {"form": "in place of Cu, 1.2 Å from the plane (the tightest site)", "such_places_per_nm2": 1.39, "r²SCAN": {"site_without_the_guest": {"neighbours": "9 Cu at a mean 2.44 Å and 1 Ta at a mean 2.48 Å", "Voronoi_volume_A3": 11.2}, "guest_off_that_site_A": 0.95, "guest_to_neighbours_A": {"Cu": [2.48, 2.51, 2.51, 2.53, 2.56, 2.56, 2.56, 2.78, 2.83], "Ta": [2.6, 3.11]}, "guest_Voronoi_volume_A3": 13.3, "largest_move_of_the_host_A": 0.96, "guest_Bader_charge_e": 1.25, "guest_Hirshfeld_moment_muB": 0.0, "segregation_energy_eV": -0.01}}], "lowest_form": {"segregation_energy_eV": {"r²SCAN": -0.4, "PBEsol": -0.31, "RPBE": -0.42}, "agreement": "The methods agree on the sign. In r²SCAN, PBEsol and RPBE the interface binds the guest. They span 0.11 eV, or 26% of the largest."}, "cohesion": {"method": "The cell is parted between its two materials by 13 Å of vacuum, with a dipole correction, and relaxed. The change in the work of separation is the guest's energy on the faces less that in its lowest form at the interface (Rice and Wang's measure), so a positive one strengthens it and a negative one embrittles it. This is ideal brittle parting, with no plasticity, and it matters only as far as the guest gathers there. r²SCAN relaxed 3 of the potential's forms on the faces. The two materials stay joined at the cell's second interface.", "lab_check": "This sort missed its lab check, of the sign of a guest's effect on adhesion. With the guest in the lowest form that counted on either face, r²SCAN (in some cases r²SCAN+rVV10) had the right sign in 12 of 13 cases where it lowers a measured adhesion, and in 6 of 11 where it raises one (3 of 11 before we found values on oxides' faces unsound, and stopped counting them). With the guest kept on the wire's face those were 9 of 13 and 9 of 11. Most of the measurements are loose, and a bare face can be far more reactive than a real one.", "doubts": ["Some of these results are doubtful; see the notes after them."], "with_the_guest_on_the_face_of_the_wire": {"form": "in place of Cu, 1.9 Å beneath the outermost plane of the face of Cu", "r²SCAN": {"site_without_the_guest": {"neighbours": "12 Cu at a mean 2.52 Å", "Voronoi_volume_A3": 11.3}, "guest_to_neighbours_A": {"Cu": [2.52, 2.53, 2.53, 2.56, 2.56, 2.56, 2.56, 2.57, 2.57, 2.63, 2.64, 2.64]}, "guest_Voronoi_volume_A3": 12.0, "largest_move_of_the_host_A": 0.15, "guest_Bader_charge_e": 1.39, "guest_Hirshfeld_moment_muB": 0.0, "change_in_work_function_eV": -0.03, "segregation_energy_eV": -0.18}, "PBEsol": {"guest_Hirshfeld_moment_muB": 0.0}, "RPBE": {"guest_Hirshfeld_moment_muB": 0.0}, "change_in_work_of_separation_eV_per_guest": {"r²SCAN": 0.22, "PBEsol": 0.14, "RPBE": 0.26}, "at_this_coverage": {"r²SCAN": {"J_m2": 0.05, "percent_of_the_clean_work": 1.2}}, "agreement": "The methods agree on the sign. In r²SCAN, PBEsol and RPBE it raises the work of this parting, which isn't the easiest. They span 0.12 eV, or 46% of the largest."}, "with_the_guest_on_the_face_of_the_other_material": {"form": "added, 2.1 Å beyond the outermost plane of the face of Ta2N", "r²SCAN": {"guest_to_neighbours_A": {"Ta": [2.71, 2.72, 2.72]}, "largest_move_of_the_host_A": 0.04, "guest_Bader_charge_e": 0.47, "guest_Hirshfeld_moment_muB": 1.64, "change_in_work_function_eV": -1.44, "segregation_energy_eV": -0.18}, "PBEsol": {"guest_Hirshfeld_moment_muB": 1.44}, "RPBE": {"guest_Hirshfeld_moment_muB": 1.55}, "change_in_work_of_separation_eV_per_guest": {"r²SCAN": 0.22, "PBEsol": 0.57}, "at_this_coverage": {"r²SCAN": {"J_m2": 0.05, "percent_of_the_clean_work": 1.2}}}, "notes_on_the_results": {"doubts": ["The clean Cu parts more easily within itself, so this isn't where the joint would break, and its own atoms may also gain by staying on the other face."]}}, "structure": {"about": "The lowest form at the interface, relaxed in r²SCAN, in Å, from the guest outwards. The interface is normal to z.", "cell": [[8.849, 2.19, 0.0], [-6.321, 6.569, 0.0], [0.0, 0.0, 24.458]], "atoms": "Ti 0.00 0.00 0.00; Cu 0.91 -2.31 0.10; Cu -2.48 0.31 0.02; Cu 2.50 0.29 0.10; Cu -1.54 -2.00 -0.32; Cu -0.22 -1.25 -2.21; Cu 0.99 2.36 0.11; Cu 1.08 1.03 -2.09; Ta -0.67 1.06 2.34; Cu -1.42 1.03 -2.08; Cu -1.42 2.52 0.14; Ta 1.50 -1.13 2.31; Cu 2.22 -1.20 -1.96; Ta -1.47 -1.88 2.18; Cu -2.77 -1.14 -2.17; Ta 2.30 1.74 2.33; Cu -0.23 3.22 -1.98; N 1.04 0.54 3.62; Cu 3.39 -1.92 0.15; N -1.91 -0.23 3.58; Cu 1.01 -3.46 -2.03; Cu -3.92 -1.59 0.03; Cu 3.56 1.03 -2.05; Cu -0.60 -4.21 0.04; N 0.19 -2.38 3.57; Cu 1.05 -0.45 -4.14; Ta -3.63 0.29 2.29; Cu -1.55 -3.44 -2.19; Cu 2.29 3.17 -2.05; Cu -1.49 -0.44 -4.17; Cu -0.22 1.75 -4.13; Ta 0.21 3.90 2.29; Cu -3.99 0.98 -2.00; Cu -3.94 2.32 0.15; Cu -2.76 3.19 -1.96; N -1.05 2.77 3.64; Ta -2.74 3.21 2.35; Ta -0.22 -0.69 4.87; Cu -0.22 -2.68 -4.18; Ta 4.41 -0.49 2.30; Cu 2.31 1.74 -4.15; N 3.17 -1.65 3.64; Cu -2.77 1.75 -4.10; Cu 4.74 -1.13 -2.04; N 1.90 3.46 3.60; Cu -5.34 0.40 0.10; Cu 2.30 -2.65 -4.07; Ta 0.63 2.25 4.89; Cu 3.54 -0.46 -4.11; N 4.00 1.25 3.60; Ta -2.32 1.51 4.88; Ta 2.74 0.06 4.89; Cu -2.78 -2.65 -4.15; N -4.00 1.99 3.62; Cu 1.03 3.89 -4.15; Cu -4.04 -0.45 -4.14; Ta 1.89 -2.86 4.88; Ta -3.16 -1.41 4.86; Cu 5.80 -1.71 0.05; Ta -1.06 -3.59 4.86; Cu -0.23 0.28 -6.19; Cu 1.05 -1.91 -6.19; Ta -5.66 2.48 2.30; Cu 2.31 0.27 -6.19; Cu -1.49 -1.91 -6.19; Cu 1.03 2.46 -6.20; Cu -2.76 0.29 -6.19; Cu -1.50 2.47 -6.18; Cu 4.82 -2.65 -4.07; Cu -5.28 1.72 -4.11; N 6.12 -0.92 3.57; Ta 4.85 -2.13 4.90; Ta -5.27 0.78 4.88; Ta -0.63 1.01 7.23; Cu 3.57 -1.92 -6.18; Cu -0.22 -4.11 -6.20; Ta 1.47 -1.17 7.23; Ta -1.48 -1.91 7.22; Cu -4.02 2.48 -6.19; Ta 2.32 1.74 7.26; Cu 4.83 0.27 -6.19; Ta -3.58 0.28 7.23; Cu -5.28 0.29 -6.19; Ta 0.22 3.93 7.23; Cu -0.23 -1.19 -8.24; Cu 1.03 1.00 -8.22; Ta -2.74 3.20 7.22; Cu -1.48 1.01 -8.27; Ta 4.42 -0.44 7.24; N 1.08 0.53 8.53; Cu 2.31 -1.20 -8.25; N -1.89 -0.20 8.50; Cu -2.73 -1.18 -8.24; N 0.21 -2.40 8.50; Cu -0.23 3.21 -8.25; Cu 6.09 -1.92 -6.19; N -1.05 2.72 8.49; Cu 1.04 -3.37 -8.27; Cu -1.49 -3.35 -8.24; Cu 3.58 1.00 -8.21; Cu 2.31 3.21 -8.22; N 3.16 -1.65 8.49; Cu -3.99 1.02 -8.26; Cu -2.75 3.20 -8.29; N 1.89 3.43 8.53; N 3.99 1.28 8.53; Ta -5.69 2.47 7.23; N -4.00 1.98 8.49; Cu 4.83 -1.17 -8.27; Ta -0.21 -0.70 9.79; Ta 0.58 2.21 9.84; Ta -2.32 1.51 9.79; Ta 2.79 0.01 9.84; Cu 0.98 -0.46 -10.25; Ta -3.15 -1.41 9.79; Ta 1.91 -2.87 9.79; Cu -1.47 -0.45 -10.34; Cu -0.19 1.81 -10.30; Ta -1.06 -3.60 9.79; N 6.10 -0.93 8.50; Cu 2.31 1.74 -10.18; Cu -0.23 -2.64 -10.35; Cu -2.69 1.73 -10.38; Cu 3.51 -0.46 -10.30; Cu 2.27 -2.68 -10.38; Cu -3.96 -0.49 -10.25; Cu -2.74 -2.62 -10.34; Cu 1.07 4.00 -10.25; Ta 4.84 -2.16 9.79; Ta -5.26 0.83 9.84; Cu -5.23 1.70 -10.30; Cu 4.82 -2.58 -10.38; Cu -0.32 0.50 12.06; Cu 0.94 -1.80 12.01; Cu -1.47 -1.90 11.97; Cu -2.77 0.14 12.01; Cu -1.39 2.66 11.97; Cu 2.09 0.36 12.23; Cu 1.23 2.64 12.23; Cu 3.38 -1.92 11.97; Cu -3.89 2.31 11.97; Cu 4.71 0.08 12.06; Cu -5.21 0.05 12.23; Cu 6.26 -1.86 12.01; Cu -6.29 2.46 12.06"}, "run_times": ["relaxations with the learned potential PET-MAD, which propose the guest's sites, 3 runs (108 to 145 atoms): 96 to 258 s each on 16 vCPUs (AMD EPYC, Intel Xeon).", "r²SCAN relaxation, 3 runs (108 to 109 atoms): 95 to 318 s each on 8 vCPUs (AMD EPYC).", "r²SCAN relaxation, in which at least one calculation stopped for want of memory, 4 runs: 324 to 499 s each on 8 vCPUs (AMD EPYC).", "r²SCAN relaxation, 9 runs (108 to 145 atoms): 14 to 38 s each on one H200.", "r²SCAN single point, with a search for lower electronic states, in the DFT code, 2 runs (108 to 145 atoms): 36 to 105 s each on one H200.", "r²SCAN single point, with a search for lower electronic states, in the DFT code, 2 runs (108 to 145 atoms): 718 to 1,679 s each on 16 vCPUs (AMD EPYC).", "PBEsol stresses of the perfect crystal, for its lattice, in the DFT code (1 atoms): 4 s on 16 vCPUs (AMD EPYC).", "PBEsol single point, with a search for lower electronic states, in the DFT code, 2 runs (108 to 145 atoms): 439 to 1,084 s each on 16 vCPUs (AMD EPYC).", "PBEsol single point, with a search for lower electronic states, in the DFT code, 2 runs (108 to 145 atoms): 22 to 41 s each on one H200.", "RPBE stresses of the perfect crystal, for its lattice, in the DFT code (1 atoms): 5 s on 16 vCPUs (AMD EPYC).", "RPBE single point, with a search for lower electronic states, in the DFT code, 2 runs (108 to 145 atoms): 525 to 978 s each on 16 vCPUs (AMD EPYC).", "RPBE single point, with a search for lower electronic states, in the DFT code, 5 runs (108 to 146 atoms): 30 to 67 s each on one H100.", "r²SCAN relaxation, 7 runs (145 to 146 atoms): 20 to 79 s each on one H100.", "r²SCAN single point, with a search for lower electronic states, in the DFT code, 7 runs (145 atoms): 478 to 2,968 s each on 32 vCPUs (AMD EPYC, Intel Xeon).", "PBEsol single point, with a search for lower electronic states, in the DFT code, 4 runs (145 to 146 atoms): 34 to 47 s each on one H100.", "r²SCAN single point, with a search for lower electronic states, in the DFT code, 3 runs (145 to 146 atoms): 62 to 74 s each on one H100.", "RPBE single point, with a search for lower electronic states, in the DFT code (145 atoms): 56 s on one H200."]}